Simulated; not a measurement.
{"series": "Ions by the loss of NH3 from M(CO)2(NH3), in the gas", "what_changes": "the central atom, M", "about": "These values are gathered from the members' own records, and the series may have further members that aren't given here. A pair of members is compared in the methods that have both. The methods disagree on it if two put it in opposite orders, each by more than any stated margin, and it's otherwise too close to tell if one is within that margin. Signs are counted likewise. A percentage is null where the mean size is within the margin. Agreement between methods doesn't show that they're right.", "quantities": [{"quantity": "the threshold at 0 K of dissociative ionisation, in eV", "methods_and_checks": ["A threshold is the least energy that an electron has to bring for the parts at rest, with no barrier or resonance calculated, and a negative one means that the step gives out energy. Single points in PySCF, in a triple-zeta basis with diffuse functions (quadruple zeta for CCSD(T)), on ωB97X-D3(BJ) structures, with a shared spin–orbit shift and, unless the value is vertical, zero-point energy. A member may never have been made. Each ion has the lowest form that any start reached. Other isomers weren't searched for, and may lie lower. The check that follows covers only the members that are marked as within it. On 16 measured thresholds of dissociative ionisation (of halomethanes, three hydrides and three carbonyls), ωB97M-V is off by a mean of 0.25 eV (2.1%), which passes the limit of 3% that was set beforehand, as do its trends."], "members": [{"member": "e⁻ + Mo(CO)2(NH3) → Mo(CO)2⁺ + NH3 + 2 e⁻", "note": "CCSD(T) is unsure, since its triples move it by 0.97 eV for this value. The triplet of Mo(CO)2(NH3) lies too close to its singlet to be sure of its spin.", "ωB97M-V": 7.84, "PBE0-D3(BJ)": 8.31, "r²SCAN-D4": 8.53, "B2GP-PLYP-D3(BJ)": 8.58, "CCSD(T)": 8.19}, {"member": "e⁻ + W(CO)2(NH3) → W(CO)2⁺ + NH3 + 2 e⁻", "note": "The sextet of W(CO)2⁺ lies too close to its quartet to be sure of its spin.", "ωB97M-V": 8.58, "PBE0-D3(BJ)": 8.86, "r²SCAN-D4": 8.96, "B2GP-PLYP-D3(BJ)": 9.03, "CCSD(T)": 8.83}, {"member": "e⁻ + Ru(CO)2(NH3) → Ru(CO)2⁺ + NH3 + 2 e⁻", "note": "ωB97M-V is 0.54 eV from CCSD(T) for this value, so the main value is unsure.", "ωB97M-V": 8.57, "PBE0-D3(BJ)": 8.87, "r²SCAN-D4": 9.06, "B2GP-PLYP-D3(BJ)": 9.37, "CCSD(T)": 9.12}, {"member": "e⁻ + Ni(CO)2(NH3) → Ni(CO)2⁺ + NH3 + 2 e⁻", "note": "ωB97M-V is 0.84 eV from CCSD(T) for this value, so the main value is unsure. CCSD(T) is unsure, since its triples move it by 1.39 eV for this value. Its own record has more doubts.", "ωB97M-V": 8.1, "PBE0-D3(BJ)": 8.44, "r²SCAN-D4": 9.42, "B2GP-PLYP-D3(BJ)": 10.21, "CCSD(T)": 8.94}, {"member": "e⁻ + Pt(CO)2(NH3) → Pt(CO)2⁺ + NH3 + 2 e⁻", "ωB97M-V": 9.16, "PBE0-D3(BJ)": 9.52, "r²SCAN-D4": 9.89, "B2GP-PLYP-D3(BJ)": 9.67, "CCSD(T)": 9.47}], "agreement": {"margin": 0.05, "all methods": {"on_each_member's_sign": {"agree": 5, "disagree": 0}, "on_each_pair's_order": {"agree": 6, "disagree": 3, "too_close_to_tell": 1}}, "PBE0-D3(BJ) against ωB97M-V": {"on_each_member's_sign": {"agree": 5, "disagree": 0}, "on_each_pair's_order": {"agree": 9, "disagree": 0, "too_close_to_tell": 1}, "mean_difference": 0.35, "mean_absolute_difference_as_percent_of_the_mean_size": 4.1, "mean_absolute_difference_in_changes_between_members_as_percent_of_their_mean_size": 14.1}, "r²SCAN-D4 against ωB97M-V": {"on_each_member's_sign": {"agree": 5, "disagree": 0}, "on_each_pair's_order": {"agree": 7, "disagree": 2, "too_close_to_tell": 1}, "mean_difference": 0.722, "mean_absolute_difference_as_percent_of_the_mean_size": 8.5, "mean_absolute_difference_in_changes_between_members_as_percent_of_their_mean_size": 67.9}, "B2GP-PLYP-D3(BJ) against ωB97M-V": {"on_each_member's_sign": {"agree": 5, "disagree": 0}, "on_each_pair's_order": {"agree": 6, "disagree": 3, "too_close_to_tell": 1}, "mean_difference": 0.922, "mean_absolute_difference_as_percent_of_the_mean_size": 10.9, "mean_absolute_difference_in_changes_between_members_as_percent_of_their_mean_size": 115.7}, "CCSD(T) against ωB97M-V": {"on_each_member's_sign": {"agree": 5, "disagree": 0}, "on_each_pair's_order": {"agree": 8, "disagree": 1, "too_close_to_tell": 1}, "mean_difference": 0.46, "mean_absolute_difference_as_percent_of_the_mean_size": 5.4, "mean_absolute_difference_in_changes_between_members_as_percent_of_their_mean_size": 45.5}}}, {"quantity": "the threshold at 0 K of dissociative attachment, with the electron on what remains, in eV", "methods_and_checks": ["A threshold is the least energy that an electron has to bring for the parts at rest, with no barrier or resonance calculated, and a negative one means that the step gives out energy. Single points in PySCF, in a triple-zeta basis with diffuse functions (quadruple zeta for CCSD(T)), on ωB97X-D3(BJ) structures, with a shared spin–orbit shift and, unless the value is vertical, zero-point energy. A member may never have been made. Each ion has the lowest form that any start reached. Other isomers weren't searched for, and may lie lower. Thresholds of attachment aren't checked against measurements."], "members": [{"member": "e⁻ + Mo(CO)2(NH3) → Mo(CO)2⁻ + NH3", "note": "The triplet of Mo(CO)2(NH3) lies too close to its singlet to be sure of its spin.", "ωB97M-V": 0.13, "PBE0-D3(BJ)": -0.04, "r²SCAN-D4": -0.18, "B2GP-PLYP-D3(BJ)": 0.11, "CCSD(T)": -0.08}, {"member": "e⁻ + W(CO)2(NH3) → W(CO)2⁻ + NH3", "note": "In ωB97M-V, W(CO)2⁻ is a mixture of spins (⟨S²⟩ is 1.28, against 0.75 for a pure doublet), and no energy is corrected for that.", "ωB97M-V": -0.07, "PBE0-D3(BJ)": -0.11, "r²SCAN-D4": -0.2, "B2GP-PLYP-D3(BJ)": -0.08, "CCSD(T)": -0.3}, {"member": "e⁻ + Ru(CO)2(NH3) → Ru(CO)2⁻ + NH3", "ωB97M-V": 0.19, "PBE0-D3(BJ)": 0.05, "r²SCAN-D4": -0.04, "B2GP-PLYP-D3(BJ)": 0.17, "CCSD(T)": 0.16}, {"member": "e⁻ + Ni(CO)2(NH3) → Ni(CO)2⁻ + NH3", "note": "The double hybrid lies 2.10 eV outside the other functionals' range for this value. Either side may be wrong, as where one determinant describes a species badly. In the reference determinant of CCSD(T), Ni(CO)2⁻ is a mixture of spins (⟨S²⟩ is 1.10, against 0.75 for a pure doublet), which makes CCSD(T) and B2GP-PLYP-D3(BJ) less sure.", "ωB97M-V": 0.42, "PBE0-D3(BJ)": 0.26, "r²SCAN-D4": 0.33, "B2GP-PLYP-D3(BJ)": 2.52, "CCSD(T)": 0.69}, {"member": "e⁻ + Pt(CO)2(NH3) → Pt(CO)2⁻ + NH3", "ωB97M-V": -0.38, "PBE0-D3(BJ)": -0.55, "r²SCAN-D4": -0.6, "B2GP-PLYP-D3(BJ)": -0.38, "CCSD(T)": -0.46}], "agreement": {"margin": 0.05, "all methods": {"on_each_member's_sign": {"agree": 3, "disagree": 1, "too_close_to_tell": 1}, "on_each_pair's_order": {"agree": 9, "disagree": 0, "too_close_to_tell": 1}}, "PBE0-D3(BJ) against ωB97M-V": {"on_each_member's_sign": {"agree": 3, "disagree": 0, "too_close_to_tell": 2}, "on_each_pair's_order": {"agree": 10, "disagree": 0}, "mean_difference": -0.136, "mean_absolute_difference_as_percent_of_the_mean_size": 57.1, "mean_absolute_difference_in_changes_between_members_as_percent_of_their_mean_size": 15.6}, "r²SCAN-D4 against ωB97M-V": {"on_each_member's_sign": {"agree": 3, "disagree": 1, "too_close_to_tell": 1}, "on_each_pair's_order": {"agree": 9, "disagree": 0, "too_close_to_tell": 1}, "mean_difference": -0.196, "mean_absolute_difference_as_percent_of_the_mean_size": 82.4, "mean_absolute_difference_in_changes_between_members_as_percent_of_their_mean_size": 29.0}, "B2GP-PLYP-D3(BJ) against ωB97M-V": {"on_each_member's_sign": {"agree": 5, "disagree": 0}, "on_each_pair's_order": {"agree": 10, "disagree": 0}, "mean_difference": 0.41, "mean_absolute_difference_as_percent_of_the_mean_size": 180.7, "mean_absolute_difference_in_changes_between_members_as_percent_of_their_mean_size": 229.0}, "CCSD(T) against ωB97M-V": {"on_each_member's_sign": {"agree": 4, "disagree": 1}, "on_each_pair's_order": {"agree": 10, "disagree": 0}, "mean_difference": -0.056, "mean_absolute_difference_as_percent_of_the_mean_size": 68.9, "mean_absolute_difference_in_changes_between_members_as_percent_of_their_mean_size": 63.4}}}]}